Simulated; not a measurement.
{"formula": "CuRhSe4", "space_group": "C2/m", "property": "optical response and colour of a metal", "method": {"name": "r²SCAN", "program": "dft", "known_error": "In our tests on 21 metals, its reflectance near 633 nm missed the measured one by 4 percentage points in the median, but by 19 to 28 in copper, TiN and AuAl₂, and in an earlier test by 38 in VN."}, "notes": ["The spectrum is that of independent particles, without local fields or spin–orbit coupling. The free electrons' damping isn't calculated, but taken as 0.1 eV. The transitions between bands are smeared by 0.1 eV, and their lifetimes, which would smooth peaks and dips, are left out.", "A reflectance is a flat surface's at normal incidence, and the colour is that of its mirror reflection in daylight. They and ε are means over polarisations. The film is free-standing and has that mean ε, and the sunlight is AM1.5G. The sphere is far smaller than the wavelength, and a value for a range is a mean over photon energy.", "The lowest plasmon is taken as the first energy at which ε₁ rises through zero with an ε₂ under 2, or under 5 if that zero is sharp. The strongest peak of energy loss can lie far higher. Over 8 eV ε₁ often grazes zero, so the plasmon can be many eV wide, and another zero could have counted. Its energy hasn't been tested against measurement.", "The remaining notes are on the crystal's structure and ground state.", "r²SCAN puts Cu's and Ag's filled d levels too high, so such a compound's gap is typically 0.6 to 1.1 eV too narrow, and can close."], "caution": "The crystal's structure or ground state is in some doubt; see the notes after the results.", "values": {"unscreened_plasma_energy_of_free_electrons_eV": 2.66, "least_unscreened_plasma_energy_over_polarisations_eV": 1.96, "polarisation_of_plasmon_and_onset": "in the direction in which the crystal conducts best", "lowest_plasmon_eV": 20.31, "interband_onset_eV": null, "reflectance_percent": {"450 nm": 54, "550 nm": 58, "633 nm": 60, "650 nm": 60}, "permittivity_at_633_nm": {"ε1": -5.1, "ε2": 25}, "interband_ε2": {"0.5 eV": 23, "0.75 eV": 44, "1 eV": 43, "1.25 eV": 43, "1.5 eV": 33, "2 eV": 24, "3 eV": 13, "5 eV": 4.8}, "plasmonic_quality_−ε1/ε2_at_633_nm": 0.21, "colour_CIELAB": {"L*": 81, "a*": 1, "b*": 4, "C*": 4}, "sunlight_absorbed_by_an_opaque_piece_percent": 42, "daylight_through_a_10_nm_film_percent": 22, "width_of_hyperbolic_range_eV": 0.0, "absorption_of_a_small_sphere_in_water_um2_per_um3": {"400 to 700 nm": 14, "700 to 1350 nm": 3.6}, "mean_interband_ε2_from_800_to_2500_nm": 39}, "structure": {"cell": {"a": 11.587, "b": 3.704, "c": 6.598, "beta": 123.6}, "sites": [["Cu", "2a", 0, 0, 0], ["Rh", "2d", 0, 0.5, 0.5], ["Se", "4i", 0.1154, 0, 0.4221], ["Se", "4i", 0.3471, 0, 0.057]], "relaxed_in": "r²SCAN", "starting_structure": "a calculated one from the Alexandria database"}, "ground_state": {"method": "r²SCAN", "program": "dft", "energy_above_hull_meV_per_atom": 90, "magnetic_order": "none"}, "notes_on_the_results": {"notes": ["The free electrons' plasma energy is 2.66 eV (3.0 along b, 2.9 at 3° from a and 2.0 nearly perpendicular to the ab plane). The plasmon is given for light polarised in the direction in which the crystal conducts best. That polarisation's ε₁ first rises through zero at 0.32 eV, but with an ε₂ of 32 that is too damped to count as a plasmon. The lowest zero that is sharp, or has little loss, is the plasmon at 20.31 eV.", "Up to 8 eV, the mean ε₂ of the transitions between bands has local peaks of 43 at 1.1 eV and 4.4 at 6.7 eV. For light polarised in the direction in which the crystal conducts best, the ε₂ of the transitions between bands is already over 1 at 0.3 eV, the lowest energy that is looked at, so no onset is given. A clear window, in which it stays under 1 just above the plasmon, is looked for only where the plasmon lies under 5 eV.", "At 633 nm, by axis, ε is −13 + 34i along b, −12 + 24i at 3° from a and 9.1 + 16i nearly perpendicular to the ab plane. Depending on the polarisation, the reflectance runs from 45 to 69%, a contrast of 24 points.", "The absorption of a small sphere of it in water has no strong, clear peak between 0.5 and 5 eV, but rises to 96 μm² per μm³ by 5 eV. The sphere's plasmon needs ε₁ near −3.5 and a small ε₂.", "From 1.28 eV to 6.72 eV, ε₁ is negative for one polarisation and positive for another, and that is the widest of several such stretches. But to count as hyperbolic it has to be larger in size than ε₂ in both, and no such range is 0.05 eV wide. Within that stretch it comes nearest at 5.76 eV, where ε is −2.6 + 3.5i perpendicular to the bc plane and 3.5 + 4.5i along c.", "The remaining notes are on the crystal's structure and ground state.", "Another structure of this formula, one from Alexandria in space group P2/m, lies 83 meV per atom below the crystal."]}, "run_times": {"this_property": ["r²SCAN single point with independent-particle optics (6 atoms, 540 k-points, 270-point k-mesh for the optics, 91 bands, k·p interpolation between the k-points): 43 s on 4 vCPUs (AMD EPYC)."]}}